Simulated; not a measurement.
{"formula": "Ba2CrNpS6", "space_group": "C2/m", "property": "Bader charges", "method": {"name": "r²SCAN, with Bader's analysis of the density", "program": "our DFT code", "known_error": "In our tests on over 100 crystals, our DFT code's and VASP's mean charges of an element differed by 0.01 e in the median, and by about 0.3 e at most, in perchlorates, where our DFT code's match a calculation with all the electrons."}, "notes": ["A Bader charge is not an oxidation state: in a salt it's usually smaller, and in an alloy it also counts how the atoms share the space.", "Our own script averages the atoms' charges, and gives any maximum of the density on a bond between two like atoms of a non-metal or metalloid to those atoms.", "The values leave out spin–orbit coupling.", "The remaining notes are on the crystal's structure and ground state.", "A partly filled 5f shell has several states in r²SCAN, and a calculation can end in one that is up to 0.1 eV per atom above the lowest, with another gap and another ranking of the magnetic orders.", "The ground state's moments on neptunium are the spins alone, without the orbital moments that spin–orbit coupling brings. The real moments on neptunium, and their order, may be quite different, or they may vanish.", "r²SCAN puts the filled 5f levels of neptunium too high and the empty ones too low, so the real gap may be much wider than r²SCAN's.", "The ground state's two gaps alone don't show whether spin–orbit coupling has inverted the bands.", "With spin–orbit coupling a gap in r²SCAN is usually too narrow, unless the bands are inverted, so it needn't be nearer the real one than the gap without.", "r²SCAN can choose the wrong magnetic order, or give one to a crystal that really has none."], "structure": {"cell": {"a": 12.062, "b": 6.944, "c": 7.096, "beta": 125.63}, "sites": [["Ba", "4i", 0.2528, 0, 0.7563], ["Cr", "2a", 0, 0, 0], ["Np", "2d", 0, 0.5, 0.5], ["S", "4i", 0.2425, 0, 0.2998], ["S", "8j", 0.0323, 0.2412, 0.7929]], "relaxed_in": "r²SCAN", "starting_structure": "a calculated one from the Alexandria database"}, "values": {"mean_charges_e": {"Ba": 1.53, "Cr": 1.44, "Np": 1.99, "S": -1.08}, "mean_basin_volumes_Å3": {"Ba": 26.4, "Cr": 9.6, "Np": 17.6, "S": 26.9}}, "ground_state": {"method": "r²SCAN", "program": "our DFT code", "energy_above_hull_meV_per_atom": 61, "magnetic_order": "antiferromagnetic"}, "run_times": {"this_property": ["Our DFT code, r²SCAN single point with Bader charges (20 atoms, 192 k-points, spin-polarised): 11 min on 16 vCPUs (Intel Xeon)."]}}